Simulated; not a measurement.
{"formula": "SrLa4Ag5", "space_group": "P4/mmm", "property": "orbital make-up of the electronic states", "method": {"name": "r²SCAN, with Löwdin's projections of the states", "program": "our DFT code", "known_error": "In our tests on 61 crystals, our DFT code and VASP agreed within 0.05 eV on a centre and 1 point on a share nine times in ten, but another choice of orbitals often changes a share by 10 to 60% of itself, and typically moves a centre by 0.1 eV, or by 0.3 for an early metal's d and 0.7 for a metal's p."}, "notes": ["Our DFT code projects the states on free atoms' orbitals, made orthogonal by Löwdin's method, and our own script averages over energy, so counts and shares are approximate.", "A shell's centre is the mean energy of the middle 80% of its filled states, over all its element's atoms, and its marks are the means around their 10% and 90% points. Its count includes its share of the bonds, so a formally empty shell has one too.", "Energies are from the Fermi level, and states are counted down to −12 eV, or −17 for La 5d. A shell may have gaps between its marks, so its centre is a mean and needn't be a level. Weight in a distant band can pull a mark far out, and the centre too.", "Densities of states are of both spins, and are converged to about 5%, except beside narrow peaks and in dips. Those at the Fermi level are averaged over about 0.1 eV, so beside a steep edge they take in its tail.", "The rest of the states lies in shells that aren't named, such as most elements' outer s, or in no orbital, as between the atoms. Most metals' empty p shells aren't projected on, so their neighbours' counts and shares take in part of that weight.", "The empty d shell of Sr is projected on for the shares, and not for the counts.", "The d shells of Sr and La are wide enough to take in part of the neighbours' states, so their weight in the filled states and at the Fermi level can be too high.", "The f shell of La is empty in the free atom, so its count is mixed in from other states, and its weight in the filled states and at the Fermi level depends much on the projection."], "structure": {"cell": {"a": 3.831, "c": 19.195}, "sites": [["Sr", "1a", 0, 0, 0], ["La", "2g", 0, 0, 0.203], ["La", "2g", 0, 0, 0.4016], ["Ag", "1d", 0.5, 0.5, 0.5], ["Ag", "2h", 0.5, 0.5, 0.1098], ["Ag", "2h", 0.5, 0.5, 0.3014]], "relaxed_in": "r²SCAN", "starting_structure": "a calculated one from the Alexandria database"}, "values": {"filled_shells": {"La 5d": {"electrons_per_atom": 2.3, "centre_eV": -1.71, "lower_mark_eV": -4.9, "upper_mark_eV": -0.2}, "La 4f": {"electrons_per_atom": 0.1, "centre_eV": -1.53, "lower_mark_eV": -5.1, "upper_mark_eV": -0.1}, "Ag 4d": {"electrons_per_atom": 9.8, "centre_eV": -5.02, "lower_mark_eV": -5.3, "upper_mark_eV": -4.7}}, "states_at_the_fermi_level_per_eV_per_atom": 0.73, "mean_states_per_eV_per_atom_in_ranges_from_the_fermi_level": {"−1.5 to 0 eV": 0.58, "−0.3 to 0 eV": 0.8, "0 to 0.3 eV": 1.0, "0 to 1.5 eV": 1.23}, "shares_at_the_fermi_level_percent": {"La 5d": 57, "Sr 4d": 9, "La 4f": 7, "Ag 4d": 4, "the rest": 24}, "states_at_the_fermi_level_per_eV_per_atom_of_its_element": {"Sr 4d": 0.62, "La 5d": 1.04, "La 4f": 0.12, "Ag 4d": 0.061}}, "ground_state": {"method": "r²SCAN", "program": "our DFT code", "energy_above_hull_meV_per_atom": 16, "magnetic_order": "none"}, "notes_on_the_results": {"notes": ["Within 1.5 eV of the Fermi level the density of states, per eV and atom and averaged over about 0.1 eV, is highest (3.07) at the upper end of that range. Within 1.5 eV of the Fermi level it is lowest (0.14) at the lower end of that range."]}, "run_times": {"this_property": ["Our DFT code, r²SCAN single point with density of states, 2 runs (10 atoms, 243 k-points, 1,156-point k-mesh for the density of states): 29 s each on 16 vCPUs (AMD EPYC).", "Of these, the runs added for the analysis of the shells (methods run: r²SCAN) used 7.7 vCPU-minutes.", "Of these, the runs added for the analysis of the Fermi level (methods run: r²SCAN) used 7.7 vCPU-minutes.", "A calculation may also rest on runs that weren't added for it."]}}